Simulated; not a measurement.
{"material": "amorphous SiO₂/largely crystalline HfO₂ with an oxide layer of 50% La and 50% Lu", "family": "dipole layers between amorphous silica and largely crystalline hafnia", "design": {"dopant": "La", "codopant": "Lu", "share": 50}, "added_cations_1e14_per_cm2": {"La": 3.63, "Lu": 3.63}, "method": "Learned potentials made this structure. NEP89 quenched the two films, and PET-MAD relaxed them, and then, with every mass set to 25 u, melted the middle of the stack at 5000 K, held it at 3200 K for 4.5 ps, cooled it to 1400 K in 9 ps and then to 100 K, and relaxed it. r²SCAN at 500 eV (PAW, Γ point, dipole correction) then relaxed it for up to 12 steps, towards 0.12 eV/Å. Atoms tagged 0 stayed where the potentials put them, and those tagged 2 moved as one body. The undoped stacks' and crystalline oxides' values were calculated beforehand in the DFT code, with the same PAW files. A threshold shift is the vacuum step of a blank, which is the same stack with a layer of HfO₂, less this stack's.", "check_against_measurements": "This method missed its check: for six elements, differences between mean shifts were 0.32 V off, where 0.25 was allowed and predicting no change gives 0.44. That supports a large change's direction, and not its size. The other quantities are unchecked. No measured shift was compared for Lu.", "limits": "There is no silicon channel, gate metal or fixed charge, and the layer was put at the interface by hand. The potentials have no explicit long-range electrostatics. PET-MAD's energies favour large dipoles more than r²SCAN's do, so it probably exaggerates differences between layers. The slab's free faces can set its gap. The melt's height is fixed by an assumed volume for each oxide, which the added thickness mostly repeats.", "note": "This is one small glass. Its step scatters from glass to glass by 0.6 to 1.2 V, depending on the layer, so only the mean of many is a prediction. A state's shares are as the DFT code divides it among the atoms, and another division would give other shares.", "zero_of_the_shifts": "The blank only adds HfO₂ to HfO₂, which should shift nothing, yet its vacuum step lies 0.26 ± 0.05 V from that of the stack with no layer, for an unknown cause. So the zero of these shifts is unsure by about that much, and those from the blank were mostly more negative than the measured ones.", "threshold_shift_of_all_cells_V": {"mean": -0.413, "standard_error": 0.068, "cells": 128, "mean_from_the_stack_with_no_layer": -0.148}, "r2SCAN": {"vacuum_step_hafnia_less_silica_eV": -0.673, "slab_gap_eV": 4.182, "highest_filled_state_shares": {"O": 0.95, "Si": 0.0, "Hf": 0.05, "Lu": 0.0, "La": 0.0}, "lowest_empty_state_shares": {"O": 0.57, "Si": 0.06, "Hf": 0.18, "Lu": 0.07, "La": 0.12}, "threshold_shift_V": -0.094, "largest_force_left_eV_per_angstrom": 0.326, "dopants": {"La": {"effective_coordination_number": 5.1, "oxygen_bond_angstrom": 2.401, "share_of_its_oxygens_on_Si": 0.42, "share_of_its_oxygens_on_Hf": 0.58}, "Lu": {"effective_coordination_number": 5.01, "oxygen_bond_angstrom": 2.193, "share_of_its_oxygens_on_Si": 0.33, "share_of_its_oxygens_on_Hf": 0.71}}, "Si_O_Si_bridges": 43, "oxygens_on_one_Si": 10, "O_O_bonds": 0}, "structure_from_the_learned_potentials": {"cell_angstrom": [10.5, 10.5, 29.0], "elements": "O Si Si O O Si Si O O Si O O O O O O Si Si O O O O O Si O O O O O Si O O Si Si Si O O O O O Si O Si O O Si O Si O O O O O O Si Si Si O Si O Si O O O O O Si Si Si O O O O O Hf O O O O O Hf O Hf O Hf O O O O Hf O O O O O Hf O Hf Hf O Hf O O Hf Hf O O O O Hf O O Hf O O Hf Hf O Hf Hf O Hf Hf O O O Hf O O O O Hf O Hf O O Hf Hf O O O O O O O O O Lu O La La Lu Lu O O O Lu O La O O O O La", "tags": "10001001011011011111001100001111101001110010110010011001110010110010011122221221212122121122222112222121121211221221121211111121211221122211111111111111111111111111", "positions_angstrom": [[1.521, 2.559, 10.769], [0.858, 0.258, 6.392], [0.683, 7.931, 6.044], [0.767, 7.976, 7.674], [7.68, 2.292, 13.892], [5.648, 7.048, 6.298], [1.409, 3.101, 6.457], [4.805, 6.229, 13.085], [6.904, 7.275, 5.246], [4.056, 0.605, 10.747], [10.422, 9.759, 12.156], [8.52, 2.298, 7.919], [5.095, 2.778, 13.27], [5.558, 0.332, 11.395], [2.857, 6.079, 7.764], [3.807, 9.693, 10.027], [3.809, 1.78, 13.482], [6.402, 3.255, 14.086], [8.976, 7.872, 10.933], [1.632, 8.586, 10.044], [10.346, 3.455, 6.198], [1.143, 9.414, 5.51], [3.331, 0.908, 12.168], [9.454, 9.439, 10.942], [4.306, 6.373, 5.642], [8.108, 4.556, 6.698], [7.948, 8.412, 7.331], [8.141, 2.042, 5.446], [8.119, 10.35, 11.176], [7.703, 2.633, 9.266], [9.503, 5.43, 11.413], [1.21, 5.962, 10.029], [6.387, 6.174, 12.963], [8.178, 8.204, 5.71], [6.783, 0.1, 10.358], [1.36, 10.481, 7.914], [1.685, 6.778, 5.516], [3.672, 1.752, 9.657], [6.495, 9.354, 9.357], [2.645, 7.945, 15.064], [8.206, 0.493, 6.0], [6.148, 6.028, 7.446], [0.613, 5.885, 11.541], [6.993, 0.261, 7.094], [2.585, 2.866, 13.456], [3.096, 8.39, 10.704], [1.627, 2.932, 8.044], [8.802, 3.104, 6.523], [9.992, 9.689, 9.432], [5.395, 8.51, 7.028], [6.852, 3.969, 8.949], [8.58, 2.801, 10.579], [3.633, 6.957, 10.117], [9.749, 0.4, 6.514], [2.838, 5.842, 6.17], [2.478, 2.866, 9.466], [8.374, 6.433, 10.637], [6.987, 6.206, 11.429], [6.639, 9.308, 7.763], [1.596, 1.596, 5.824], [1.388, 3.0, 12.335], [2.412, 4.269, 5.884], [6.968, 7.376, 13.865], [6.672, 1.428, 9.48], [9.667, 7.594, 5.52], [8.064, 9.692, 5.005], [2.722, 5.845, 9.359], [0.899, 9.18, 8.765], [7.376, 5.182, 8.015], [8.287, 6.063, 9.066], [0.836, 6.98, 12.672], [3.19, 4.317, 9.65], [4.605, 6.542, 22.184], [4.275, 8.291, 23.995], [3.127, 10.042, 23.569], [7.084, 4.792, 23.948], [3.578, 9.667, 18.099], [9.528, 8.295, 23.992], [7.127, 10.045, 21.989], [8.456, 2.539, 19.258], [0.463, 1.292, 22.462], [6.183, 3.292, 15.682], [5.72, 4.791, 22.47], [2.986, 7.766, 19.664], [3.13, 3.041, 23.566], [1.832, 4.797, 23.945], [5.277, 3.344, 18.191], [7.133, 6.536, 21.987], [6.508, 0.728, 17.718], [7.401, 8.182, 15.777], [4.603, 3.042, 22.176], [4.601, 10.045, 22.184], [9.854, 6.545, 22.179], [1.83, 1.292, 23.935], [9.528, 4.797, 23.995], [6.811, 10.089, 19.41], [6.15, 8.187, 20.161], [8.383, 6.542, 23.572], [5.718, 1.294, 22.474], [9.526, 1.288, 23.99], [8.381, 3.043, 23.577], [0.862, 4.876, 15.342], [1.877, 3.046, 21.982], [6.517, 3.073, 19.752], [5.723, 4.91, 16.988], [7.133, 3.042, 21.991], [6.986, 4.663, 13.441], [9.853, 3.046, 22.187], [5.906, 1.232, 20.321], [9.982, 1.0, 18.705], [9.847, 10.042, 22.174], [7.086, 8.292, 23.941], [9.383, 4.307, 18.942], [1.877, 10.039, 21.982], [1.882, 6.542, 21.982], [1.973, 3.006, 19.896], [7.338, 6.948, 18.868], [4.272, 1.296, 23.994], [4.219, 6.241, 20.061], [3.13, 6.541, 23.57], [5.486, 4.72, 20.483], [0.568, 3.088, 16.274], [2.212, 9.877, 19.628], [9.484, 6.484, 18.802], [2.791, 4.965, 19.643], [0.059, 2.518, 13.07], [0.468, 4.796, 22.468], [7.44, 4.857, 18.999], [1.834, 8.294, 23.939], [4.135, 5.557, 16.11], [1.468, 6.814, 17.674], [8.381, 10.041, 23.571], [7.084, 1.296, 23.95], [1.099, 6.669, 19.621], [0.654, 8.433, 20.346], [4.274, 4.788, 23.989], [0.467, 8.296, 22.464], [5.716, 8.293, 22.47], [9.689, 1.494, 16.607], [7.288, 6.254, 16.79], [2.378, 2.512, 16.406], [0.612, 1.405, 20.369], [5.304, 8.309, 15.942], [8.693, 10.306, 19.522], [1.38, 4.632, 12.249], [9.476, 7.918, 15.42], [7.328, 10.007, 15.048], [10.23, 6.322, 16.558], [3.047, 1.437, 19.462], [2.783, 5.682, 14.192], [0.67, 8.847, 13.994], [8.818, 3.422, 12.444], [3.565, 7.714, 17.076], [4.081, 0.757, 14.675], [3.136, 8.498, 12.287], [7.461, 8.63, 17.847], [7.656, 1.27, 15.988], [0.909, 10.216, 18.245], [4.762, 8.969, 13.892], [0.366, 4.759, 20.319], [5.233, 6.456, 18.368], [9.491, 4.353, 16.991], [0.593, 2.991, 18.378], [4.121, 1.269, 17.24]]}, "structure_after_r2SCAN": {"cell_angstrom": [10.5, 10.5, 29.0], "elements": "O Si Si O O Si Si O O Si O O O O O O Si Si O O O O O Si O O O O O Si O O Si Si Si O O O O O Si O Si O O Si O Si O O O O O O Si Si Si O Si O Si O O O O O Si Si Si O O O O O Hf O O O O O Hf O Hf O Hf O O O O Hf O O O O O Hf O Hf Hf O Hf O O Hf Hf O O O O Hf O O Hf O O Hf Hf O Hf Hf O Hf Hf O O O Hf O O O O Hf O Hf O O Hf Hf O O O O O O O O O Lu O La La Lu Lu O O O Lu O La O O O O La", "tags": "10001001011011011111001100001111101001110010110010011001110010110010011122221221212122121122222112222121121211221221121211111121211221122211111111111111111111111111", "positions_angstrom": [[1.533, 2.427, 10.71], [0.858, 0.258, 6.392], [0.683, 7.931, 6.044], [0.767, 7.976, 7.674], [7.854, 2.167, 13.54], [5.648, 7.048, 6.298], [1.409, 3.101, 6.457], [4.833, 5.982, 12.828], [6.904, 7.275, 5.246], [4.038, 0.503, 10.598], [10.48, 9.72, 12.099], [8.52, 2.298, 7.919], [5.28, 2.643, 12.791], [5.501, 0.202, 11.33], [2.857, 6.079, 7.764], [3.782, 9.607, 9.853], [3.972, 1.747, 13.183], [6.551, 3.104, 13.666], [8.9, 7.928, 10.841], [1.606, 8.518, 10.026], [10.346, 3.455, 6.198], [1.143, 9.414, 5.51], [3.266, 0.87, 11.981], [9.46, 9.455, 10.926], [4.306, 6.373, 5.642], [8.108, 4.556, 6.698], [7.948, 8.412, 7.331], [8.141, 2.042, 5.446], [8.143, 10.382, 11.204], [7.763, 2.673, 9.291], [9.43, 5.522, 11.327], [1.207, 5.828, 9.959], [6.403, 6.012, 12.669], [8.178, 8.204, 5.71], [6.811, 0.107, 10.381], [1.36, 10.481, 7.914], [1.685, 6.778, 5.516], [3.692, 1.676, 9.519], [6.536, 9.384, 9.349], [2.744, 7.813, 14.84], [8.206, 0.493, 6.0], [6.148, 6.028, 7.446], [0.558, 5.798, 11.44], [6.993, 0.261, 7.094], [2.834, 2.957, 13.172], [3.092, 8.336, 10.626], [1.627, 2.932, 8.044], [8.802, 3.104, 6.523], [10.005, 9.729, 9.42], [5.395, 8.51, 7.028], [6.852, 3.969, 8.949], [8.759, 2.884, 10.515], [3.619, 6.881, 10.107], [9.749, 0.4, 6.514], [2.838, 5.842, 6.17], [2.499, 2.797, 9.429], [8.347, 6.487, 10.5], [6.899, 6.195, 11.123], [6.639, 9.308, 7.763], [1.596, 1.596, 5.824], [1.456, 2.81, 12.292], [2.412, 4.269, 5.884], [7.012, 7.204, 13.555], [6.73, 1.487, 9.593], [9.667, 7.594, 5.52], [8.064, 9.692, 5.005], [2.734, 5.766, 9.339], [0.899, 9.18, 8.765], [7.376, 5.182, 8.015], [8.369, 6.084, 8.94], [0.989, 6.846, 12.539], [3.213, 4.245, 9.655], [4.644, 6.197, 21.708], [4.314, 7.946, 23.519], [3.166, 9.696, 23.093], [7.123, 4.447, 23.472], [3.637, 9.394, 17.751], [9.568, 7.949, 23.516], [7.166, 9.7, 21.513], [8.475, 2.206, 18.801], [0.502, 0.947, 21.986], [6.245, 3.074, 15.249], [5.759, 4.446, 21.994], [3.01, 7.412, 19.167], [3.169, 2.696, 23.09], [1.871, 4.452, 23.469], [5.282, 3.019, 17.737], [7.172, 6.191, 21.511], [6.549, 0.428, 17.306], [7.494, 7.953, 15.457], [4.642, 2.697, 21.7], [4.64, 9.699, 21.708], [9.893, 6.2, 21.703], [1.87, 0.947, 23.459], [9.567, 4.452, 23.519], [6.864, 9.765, 18.999], [6.184, 7.87, 19.745], [8.422, 6.197, 23.096], [5.757, 0.949, 21.997], [9.565, 0.942, 23.514], [8.42, 2.698, 23.101], [0.879, 4.564, 14.942], [1.916, 2.701, 21.506], [6.545, 2.732, 19.286], [5.819, 4.622, 16.599], [7.172, 2.697, 21.514], [7.138, 4.542, 13.095], [9.892, 2.701, 21.71], [5.923, 0.908, 19.861], [10.011, 0.664, 18.216], [9.886, 9.697, 21.698], [7.126, 7.946, 23.464], [9.401, 3.93, 18.396], [1.916, 9.694, 21.506], [1.921, 6.196, 21.506], [1.934, 2.699, 19.414], [7.377, 6.611, 18.48], [4.311, 0.951, 23.518], [4.23, 5.892, 19.626], [3.169, 6.196, 23.094], [5.543, 4.398, 20.007], [0.524, 2.678, 15.641], [2.201, 9.565, 19.198], [9.506, 6.091, 18.354], [2.807, 4.625, 19.189], [0.294, 2.222, 13.257], [0.507, 4.451, 21.992], [7.43, 4.498, 18.421], [1.873, 7.949, 23.463], [4.201, 5.286, 15.771], [1.468, 6.441, 17.213], [8.42, 9.696, 23.095], [7.123, 0.951, 23.474], [1.117, 6.304, 19.147], [0.689, 8.078, 19.873], [4.313, 4.442, 23.513], [0.506, 7.95, 21.988], [5.755, 7.948, 21.994], [9.666, 1.094, 16.142], [7.377, 6.002, 16.347], [2.258, 1.961, 15.84], [0.629, 1.049, 19.887], [5.401, 8.071, 15.681], [8.735, 10.022, 19.107], [0.924, 4.364, 12.157], [9.549, 7.691, 15.101], [7.27, 9.759, 14.638], [10.196, 5.962, 16.129], [3.038, 1.147, 19.031], [2.835, 5.574, 13.954], [0.81, 8.798, 13.923], [9.138, 3.436, 12.388], [3.659, 7.436, 16.775], [4.328, 0.736, 14.36], [3.189, 8.522, 12.188], [7.566, 8.312, 17.512], [7.635, 1.035, 15.566], [0.937, 9.871, 17.77], [4.943, 8.877, 13.678], [0.375, 4.379, 19.834], [5.304, 6.156, 17.974], [9.415, 3.944, 16.437], [0.589, 2.653, 17.848], [4.133, 0.996, 16.894]]}, "run_times": ["melt and quench of 2 cells with the learned potential PET-MAD, 64 runs (164 atoms): 2,017 to 5,329 s each on 4 vCPUs (AMD EPYC, Intel Xeon).", "r²SCAN relaxation, 128 runs (164 atoms): 129 to 757 s each on 16 vCPUs (AMD EPYC, Intel Xeon).", "HSE06 single point, 4 runs (164 atoms): 446 to 732 s each on 16 vCPUs (AMD EPYC, Intel Xeon)."]}